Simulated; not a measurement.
{"defect": "a dangling bond on N, backed by two Si", "passivant": "S in place of the N", "place": "4.4 Å into the amorphous Si₃N₄ from interface 1, Si₃N₄ under SiO₂", "stack": "SiO₂ on Si₃N₄", "series": ["one dangling bond's passivants (at H89, a dangling bond on N, backed by two Si) in a stack of SiO₂ on Si₃N₄, by the passivant", "S in place of the N on the dangling bonds in a stack of SiO₂ on Si₃N₄"], "model": "The clean cell has 264 atoms and is 11.3 × 11.3 Å in the plane. It repeats 14 Å of amorphous Si₃N₄ and 12 Å of amorphous SiO₂, with no vacuum. The two glasses are one small, fully bonded network, of about 2.8 g/cm³ in the nitride and 2.3 in the oxide. 7% of the nitride's atoms are H, which its band edges and permittivity leave out. The cell is one of 48 networks that were annealed by switching bonds under a model of springs, with 11 H atoms on chosen sorts of site. The learned potential PET-MAD relaxed the lowest, and r²SCAN chose among eight for a low energy, a clean gap and a usual density. The cell was aged until 47 anneals and pushes with PET-MAD proposed nothing that r²SCAN put 0.01 eV lower. r²SCAN then relaxed its atoms and its period. A real interface has many local structures, and this is only one.", "method": "Plane-wave PAW DFT in our DFT code, with waves that fade out about a cutoff of 510 eV and end at 561, the one k-point (¼, ¼, ¼) and 0.01 eV of Gaussian smearing. The meta-GGA r²SCAN and the screened hybrid HSE06 each relaxed all the atoms, at a fixed lattice. The learned potential PET-MAD, which knows no charge, relaxed 11 starts of the bare defect and 15 with the passivant, and proposed their forms. Rough neutral single points, and then the relaxed states' orbitals, suggested which charges could be stable with the Fermi level between about -0.2 and 4.7 eV on HSE06's scale below. No charge past ±4 was tried, nor past ±2 in a cell that differs from the clean one only by an O atom or an added H. r²SCAN relaxed the likeliest forms, and any that were built by rule, with the charge +1, 0 or −1 when bare and +4, +3, +2, +1, 0 or −2 with the passivant. HSE06 relaxed the lowest of them, and further starts. Each charge's lowest state was then solved again with a free spin and a search for lower electronic states. A charge counts only if it stays at the defect, and its periodic images are removed by this study's own solution of Komsa and Pasquarello's model for layered dielectrics. The single points are only of the charges that HSE06 holds. So small a cell can't show a shallow level. A layer's band edges are calculated apart, in the same functional on a k-mesh, and lined up by the potential at its inner atoms. They are the bulk material's, and lack a thin layer's confinement, though a monolayer's are those of the lone sheet. A crystal's have r²SCAN's shift from spin–orbit coupling, which nothing else has, and a glass's lie in the tails of its bands. No energy has vibrations or temperature.", "known_errors": "Against 10 measured activation energies of H₂'s reaction with dangling bonds and of the H's loss, with zero-point terms, HSE06 was 0.35 eV off on average (16% of their size). That missed our marks, but beat predicting no change between like cases. The others' mean misses were: HISS 0.36 eV (17%), r²SCAN 0.39 eV (18%). At the Si and Ge of a channel, its barriers counted from H₂ in the gas were on average 0.33 eV too low (21%), and its energies to free an H atom 0.48 eV too high (18%). Some of the measured barriers count from H₂ dissolved in the oxide, which could move that first error by 0.1 eV (6%) either way. Those are all in Si, SiGe, SiC or SiO₂, and no other material's, passivant's or step's energy was checked. r²SCAN's anharmonic X–H stretches were on average 2.6% from 12 measured ones, some of them on free surfaces. That failed our check, as it did no better between like cases than predicting no change. Against 10 measured levels of dangling bonds at Si and SiC under SiO₂, HSE06 was 0.58 eV off on average (28% of the gap). That failed our check, as it did no better between like cases than predicting no change. On Si its +1/0 levels were on average 0.31 eV too low (28%), and its 0/−1 levels 0.13 eV too high (12%). On SiC those of a C adatom over a second-layer C, which may not be the measured centre, were 2.01 eV too high (62%). Against 46 measured levels of main-group defects in bulk crystals, placed in the middle of such stacks' channels, HSE06 gave a value for 43, and was 0.13 eV off on average (7% of the gap). That missed our marks, but beat predicting no change between like cases. Against 24 measured levels of transition metals placed likewise, HSE06 was 0.18 eV off on average (13% of the gap). That passed our check. Against 9 measured levels in insulators, which are less surely assigned, HSE06 gave a value for 7, and was 0.54 eV off on average (8% of the insulator's calculated gap), mostly too low. That missed our marks, but beat predicting no change between like cases. Against 36 measured valence offsets at insulators, HSE06 was 0.73 eV off on average (36% of their size), mostly too low. That missed our marks, but beat predicting no change between like cases. HSE06's isotropic hyperfine couplings were a median of 22% from 9 measured ones. That missed our marks, but beat predicting no change between like cases. This stack's HSE06 barrier for holes from amorphous Si₃N₄ into amorphous SiO₂, as a mean over its interfaces, is 0.28 eV (11%) under one laboratory's measurement. At the nitride's K centre (a dangling bond on Si with three N behind it), HSE06 had the neutral's spin on that Si, as measured, at 6 of 6 sites, and the measured negative U at 2 of 6 sites (with no value at 1). The mean of its two levels was 1.22 eV too low (27% of the gap). This is no independent check. A 4×4 k-mesh moved r²SCAN's formation energies of seven defects by up to 0.03 eV (about 1%) in a stack on Si that is 12 Å wide, and a Si vacancy's by 0.18 eV (about 5%) in one of 11 Å. The search for forms had one round unless the method says two, and it can miss a lower one, above all in a glass. After one round, a harder search put some charge over 0.1 eV lower in r²SCAN in 18 of 70 random defects, by 0.55 eV on average (19% of those formation energies) and up to 1.3. After two, a third round did so in 8 of 50 others, by 0.47 eV on average (23% of those formation energies) and up to 1.0. A state with fewer than two unpaired electrons had our DFT code's light search for lower electronic states, and its standard one lowered none of 180 such states. In 139 defects, VASP's r²SCAN levels on the same structures differed by 0.02 eV on average (0.8% of the first layer's HSE06 gap). In 73 cases drawn at random, a wider search from another seed found a passivated form over 0.1 eV lower in r²SCAN for 21, by up to 3.44 eV (74% of its binding energy). In 69 cases, VASP's r²SCAN binding energy on the same structures differed by 0.03 eV on average (0.5%).", "notes": ["Where a charge has rebonded, that goes into its binding and reaction energies too.", "Bare: A level within about 1 eV of an edge of amorphous Si₃N₄ may be that of a carrier which the glass traps by itself, beside the defect.", "With the passivant: In HSE06's charge +2 every held start rebonded, so that the defect left the site at which it was made, or spread into the glass. A level to a charge that stayed includes that rearrangement, which needn't be undone when the carrier returns.", "With the passivant: A level within about 1 eV of an edge of amorphous Si₃N₄ may be that of a carrier which the glass traps by itself, beside the defect."], "conventions": "Edges, levels and orbitals count from each functional's own valence edge of amorphous Si₃N₄, where that layer comes nearest to the bare defect. A built-in field makes that edge vary with depth, which moves any energy that changes the charge. A binding energy is what it takes to remove the passivant, and a reaction energy is negative where passivation gives energy off. A solid element has its r²SCAN structure, a dense k-mesh, and no spin unless it's Cr, Mn, Fe, Co or Ni. An energy at an edge or at mid-gap has the Fermi level there in amorphous Si₃N₄, and each defect in its lowest held charge. Atoms keep their numbers in the clean stack, added ones follow those, and z runs across the layers. Each near atom is at its periodic image nearest the defect, so a bond may cross the cell's edge. An IAO charge is an atom's charge in our DFT code's intrinsic atomic orbitals.", "band_edges_eV": {"HSE06": {"amorphous Si₃N₄": {"valence": 0.0, "conduction": 4.44}, "amorphous SiO₂": {"valence": -2.41, "conduction": 5.06}}, "HISS": {"amorphous Si₃N₄": {"valence": 0.0, "conduction": 5.27}, "amorphous SiO₂": {"valence": -2.64, "conduction": 5.91}}, "TASK": {"amorphous Si₃N₄": {"valence": 0.0, "conduction": 4.51}, "amorphous SiO₂": {"valence": -2.35, "conduction": 6.15}}, "r²SCAN": {"amorphous Si₃N₄": {"valence": 0.0, "conduction": 3.55}, "amorphous SiO₂": {"valence": -2.18, "conduction": 4.18}}}, "reaction_energy_at_mid-gap_eV": {"exchanging atoms with orthorhombic S₈ and N₂ molecules": {"HSE06": -0.65, "HISS": -0.79, "r²SCAN": -0.31}}, "effect on the gap of amorphous Si₃N₄": {"bare, it has a deep level in the gap; with the passivant, it has a deep level in the gap, with a charge that has rebonded": ["HSE06", "HISS"], "bare, it has a deep level in the gap; with the passivant, it is neutral across the gap": ["TASK", "r²SCAN"]}, "lowest_held_charges_as_the_Fermi_level_rises_through_that_gap": {"bare": {"HSE06": ["+1", "0", "−1"], "HISS": ["+1", "0", "−1"], "TASK": ["0", "−1"], "r²SCAN": ["0", "−1"]}, "passivated": {"HSE06": ["+2", "0"], "HISS": ["+2", "+1", "0"], "TASK": ["0"], "r²SCAN": ["0"]}}, "charge_transition_levels_eV": {"bare": {"+1/0": {"HSE06": 0.15, "HISS": 0.43, "TASK": -0.31, "r²SCAN": -0.25}, "0/−1": {"HSE06": 1.3, "HISS": 1.84, "TASK": 0.67, "r²SCAN": 0.73}}, "passivated": {"+2/+1, which are never the lowest together in HSE06": {"HSE06": 0.24, "HISS": 0.5, "TASK": -0.36, "r²SCAN": -0.43}, "+2/0": {"HSE06": 0.23, "HISS": 0.6, "TASK": -0.33, "r²SCAN": -0.37}, "+1/0, which are never the lowest together in HSE06": {"HSE06": 0.22, "HISS": 0.7, "TASK": -0.31, "r²SCAN": -0.31}}}, "agreement_of_the_functionals": {"all_give_the_reaction_with_the_elements_one_sign": true}, "bare_at_mid-gap_in_HSE06": [{"charge": "−1", "net_spin_moment_mu_B": 0, "atoms": [{"atom": "N88", "bonds_angstrom": {"Si151": 1.623, "Si156": 1.628}, "bond_angles_degrees": [124.8], "iao_charge": -1.18, "iao_charge_in_the_clean_stack": -1.05}], "largest_move_of_a_host_atom_angstrom": {"within 5 Å": 0.1, "beyond": 0.03}, "localised_orbitals": [{"eV": 0.49, "spin": "both", "filling": 1.0, "share_on_the_near_atoms": 0.77, "largest_shares": {"N88": 0.4, "N19": 0.14, "N63": 0.08}}, {"eV": 0.92, "spin": "both", "filling": 1.0, "share_on_the_near_atoms": 0.92, "largest_shares": {"N88": 0.57, "N27": 0.09}}], "included_correction_for_periodic_images_eV": 0.14}], "passivated_in_HSE06": [{"charge": "+2", "net_spin_moment_mu_B": 0, "atoms": [{"atom": "S265", "bonds_angstrom": {"N55": 1.868, "Si151": 2.392}, "bond_angles_degrees": [126.5], "iao_charge": -0.07}, {"atom": "N23", "bonds_angstrom": {"Si127": 1.746, "Si139": 1.749, "Si173": 1.822}, "bond_angles_degrees": [86.1, 111.1, 126.3], "iao_charge": -1.1, "iao_charge_in_the_clean_stack": -1.07}, {"atom": "Si188", "bonds_angstrom": {"N61": 1.65, "N62": 1.657, "N73": 1.676}, "bond_angles_degrees": [109.9, 119.7, 129.9], "iao_charge": 1.58, "iao_charge_in_the_clean_stack": 1.48}, {"atom": "N63", "bonds_angstrom": {"Si156": 1.673, "Si129": 1.745, "Si115": 1.768}, "bond_angles_degrees": [83.0, 125.4, 139.8], "iao_charge": -1.18, "iao_charge_in_the_clean_stack": -1.19}, {"atom": "Si139", "bonds_angstrom": {"N39": 1.705, "N19": 1.707, "N62": 1.734, "N23": 1.749}, "bond_angles_degrees": [91.6, 102.2, 107.1, 111.9, 115.3, 129.3], "iao_charge": 1.51, "iao_charge_in_the_clean_stack": 1.51}], "new_bonds_angstrom": {"N23–Si139": 1.75, "N55–S265": 1.87, "N63–Si156": 1.67, "Si151–S265": 2.39}, "broken_bonds_angstrom": {"N23–Si188": 3.08, "N63–Si139": 2.84}, "largest_move_of_a_host_atom_angstrom": {"within 5 Å": 1.46, "beyond": 0.55}, "localised_orbitals": [{"eV": 2.32, "spin": "both", "filling": 0.0, "share_on_the_near_atoms": 0.85, "largest_shares": {"S265": 0.35, "N55": 0.18, "Si151": 0.12, "Si150": 0.06}}], "included_correction_for_periodic_images_eV": 0.38}, {"charge": "+1", "net_spin_moment_mu_B": 1, "atoms": [{"atom": "S265", "bonds_angstrom": {"Si151": 2.105}, "iao_charge": -0.27}, {"atom": "N23", "bonds_angstrom": {"Si127": 1.747, "Si139": 1.765, "Si173": 1.823}, "bond_angles_degrees": [86.2, 111.6, 124.0], "iao_charge": -1.1, "iao_charge_in_the_clean_stack": -1.07}, {"atom": "Si188", "bonds_angstrom": {"N62": 1.654, "N61": 1.659, "N73": 1.683}, "bond_angles_degrees": [110.2, 117.8, 131.6], "iao_charge": 1.57, "iao_charge_in_the_clean_stack": 1.48}, {"atom": "N63", "bonds_angstrom": {"Si156": 1.681, "Si129": 1.72, "Si115": 1.729}, "bond_angles_degrees": [84.5, 126.2, 145.0], "iao_charge": -1.2, "iao_charge_in_the_clean_stack": -1.19}, {"atom": "Si139", "bonds_angstrom": {"N19": 1.71, "N39": 1.711, "N62": 1.736, "N23": 1.765}, "bond_angles_degrees": [90.7, 100.3, 106.9, 114.6, 115.4, 129.7], "iao_charge": 1.51, "iao_charge_in_the_clean_stack": 1.51}], "new_bonds_angstrom": {"N23–Si139": 1.77, "N63–Si156": 1.68, "Si151–S265": 2.11}, "broken_bonds_angstrom": {"N23–Si188": 3.02, "N63–Si139": 2.79}, "largest_move_of_a_host_atom_angstrom": {"within 5 Å": 1.45, "beyond": 0.39}, "hirshfeld_spins": {"S265": 0.71}, "hyperfine_couplings_MHz": [{"atom": "S265", "isotope": "S-33", "isotropic": 27.8, "principal_values": [-48.9, -48.3, 180.5]}, {"atom": "N55", "isotope": "N-14", "isotropic": 25.3, "principal_values": [19.1, 19.1, 37.8]}, {"atom": "N33", "isotope": "N-14", "isotropic": 23.2, "principal_values": [20.1, 20.3, 29.2]}, {"atom": "Si151", "isotope": "Si-29", "isotropic": 16.7, "principal_values": [13.6, 17.6, 18.9]}], "localised_orbitals": [{"eV": -0.94, "spin": "up", "filling": 1.0, "share_on_the_near_atoms": 0.39, "largest_shares": {"S265": 0.24, "N18": 0.07, "N33": 0.04, "N47": 0.04}}, {"eV": -0.71, "spin": "down", "filling": 1.0, "share_on_the_near_atoms": 0.65, "largest_shares": {"S265": 0.47}}, {"eV": 1.58, "spin": "down", "filling": 0.0, "share_on_the_near_atoms": 0.94, "largest_shares": {"S265": 0.66, "N55": 0.1}}], "included_correction_for_periodic_images_eV": 0.07}, {"charge": "0", "net_spin_moment_mu_B": 0, "atoms": [{"atom": "S265", "bonds_angstrom": {"Si151": 2.099, "Si156": 2.115}, "bond_angles_degrees": [103.3], "iao_charge": -0.42}], "new_bonds_angstrom": {"Si151–S265": 2.1, "Si156–S265": 2.11}, "largest_move_of_a_host_atom_angstrom": {"within 5 Å": 0.3, "beyond": 0.11}, "included_correction_for_periodic_images_eV": 0.0, "near_atoms_angstrom": {"S265": [0.0, 0.0, 0.0], "Si151": [1.84, 0.86, 0.52], "Si156": [0.5, -1.26, -1.62], "H95": [-0.94, 2.12, 1.42], "N55": [-0.81, -2.35, -1.34], "N33": [1.48, 1.35, 2.17], "N27": [2.17, 2.02, -0.77], "N19": [2.13, -1.81, -1.42], "N10": [3.25, -0.11, 0.46], "Si94": [0.26, 2.62, 2.09], "N84": [0.52, -0.85, -3.24], "Si103": [-0.33, -3.53, -0.19], "H85": [1.22, -0.16, -3.51], "Si142": [3.5, -0.88, -1.08], "N59": [-1.3, -3.38, 1.21], "N4": [-2.75, 1.59, -2.34], "N62": [1.34, -3.73, 0.22]}}], "higher_forms_with_the_passivant": {"charge 0": {"r²SCAN": [{"eV_higher": 1.01, "net_spin_moment_mu_B": 0, "new_bonds_angstrom": {"N23–Si139": 1.77, "N63–Si156": 1.69, "Si151–S265": 1.99}, "broken_bonds_angstrom": {"N23–Si188": 2.99, "N63–Si139": 2.78}}]}}, "charges_tried_and_not_held_with_the_passivant": {"r²SCAN": {"+4": "a hole lay in the stack's own filled states, wholly or in part", "+3": "a hole lay in the stack's own filled states, wholly or in part", "−2": "the charge or a change of bonds went elsewhere in the stack"}}, "run_times": ["r²SCAN relaxation in our DFT code, 7 runs (263 to 264 atoms): 37 to 409 s each on 16 vCPUs (AMD EPYC, AMD EPYC 9755, Intel Xeon, Intel Xeon 6975P-C, Intel Xeon Platinum 8488C).", "search of the defect's forms with the learned potential PET-MAD, 2 runs (263 atoms): 219 to 392 s each on 16 vCPUs (AMD EPYC).", "r²SCAN single point with a search for lower states in our DFT code, 5 runs (263 to 264 atoms): 89 to 1,839 s each on 16 vCPUs (AMD EPYC, Intel Xeon, Intel Xeon 6975P-C).", "r²SCAN rough single points on the proposed forms in our DFT code, 3 runs (263 atoms): 60 to 73 s each on 16 vCPUs (AMD EPYC, Intel Xeon, Intel Xeon 6975P-C).", "HSE06 relaxation in our DFT code (264 atoms): 22 s on one H200.", "HSE06 single point with a search for lower states in our DFT code (264 atoms): 29 s on one H200.", "HSE06 relaxation in our DFT code, 5 runs (263 atoms): 678 to 2,493 s each on 16 vCPUs (AMD EPYC 9755, Intel Xeon, Intel Xeon Platinum 8259CL).", "HSE06 single point with a search for lower states in our DFT code, 3 runs (263 atoms): 381 to 1,518 s each on 32 vCPUs (AMD EPYC, Intel Xeon).", "HISS single point with a search for lower states in our DFT code, 3 runs (263 atoms): 845 to 1,786 s each on 32 vCPUs (AMD EPYC, Intel Xeon).", "HISS single point with a search for lower states in our DFT code (264 atoms): 62 s on one H200.", "TASK single point with a search for lower states in our DFT code, 4 runs (263 to 264 atoms): 92 to 956 s each on 16 vCPUs (AMD EPYC, Intel Xeon).", "r²SCAN relaxation in our DFT code, 11 runs (263 to 264 atoms): 11 to 24 s each on one H100.", "r²SCAN single point with a search for lower states in our DFT code, 3 runs (263 atoms): 11 to 13 s each on one H100.", "HSE06 relaxation in our DFT code, 3 runs (263 atoms): 15 to 25 s each on one H100.", "HSE06 single point with a search for lower states in our DFT code, 3 runs (263 atoms): 29 to 37 s each on one H100.", "HISS single point with a search for lower states in our DFT code, 3 runs (263 atoms): 44 to 52 s each on one H100.", "TASK single point with a search for lower states in our DFT code, 3 runs (263 atoms): 12 to 17 s each on one H100."]}